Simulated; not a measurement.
{"formula": "MgHg2CdTe4", "space_group": "I-42m", "property": "Seebeck coefficient against doping and temperature", "of": {"carriers": "holes"}, "method": {"name": "Boltzmann equation at a constant relaxation time, on HSE06's bands with spin–orbit coupling, as our own script fitted them to its levels and r²SCAN's", "program": "The DFT code and BoltzTraP2 26.3.1", "known_error": "In our tests on 16 doped crystals with gaps under 1 eV in r²SCAN, it missed 66 measured coefficients by 20 μV/K in the median, and nine in ten by under 70."}, "notes": ["BoltzTraP2 interpolated the bands from 121 k-points that symmetry leaves distinct, and misses further points near the edges by about 1 meV.", "Each mass is that of one parabolic band with as many holes and the same conductivity or Seebeck coefficient.", "The values without an axis are for grains of all orientations side by side.", "While one sign of carrier conducts, the coefficient depends on how the relaxation time changes with energy, and not on its length. The second set of values has scattering in proportion to the density of states, which in doped crystals missed measurements by more, nearly always falling short, and sometimes had the wrong sign.", "The highest power factor is sought among the dopings of 10¹⁷ to 10²¹ per cm³ that give the coefficient the carriers' own sign, and leave the Fermi level within 0.5 eV of the gap.", "Doping only moves the Fermi level in the static crystal's bands, which is crude at 10²¹ per cm³. Phonon drag and polarons are left out, and whether the crystal can be so doped or so heated isn't calculated.", "The remaining notes are on the crystal's structure and ground state.", "The ground state's two gaps alone don't show whether spin–orbit coupling has inverted the bands.", "Without spin–orbit coupling, a narrow gap in r²SCAN+rVV10 of a compound of Sb, Te, Hg or Tl can be too wide as well as too narrow.", "With spin–orbit coupling a gap in r²SCAN+rVV10 is usually too narrow, unless the bands are inverted, so it needn't be nearer the real one than the gap without."], "caution": "Some of these results are doubtful; see the notes after them.", "values": {"net_doping_per_cm3": [1e+18, 1e+19, 1e+20, 1e+21], "seebeck_coefficient_microvolt_per_K": {"300 K": [466, 273, 107, 31], "600 K": [560, 364, 178, 62], "900 K": [573, 420, 230, 89]}, "seebeck_coefficient_with_scattering_by_density_of_states_microvolt_per_K": {"300 K": [392, 210, 71, 10], "600 K": [497, 304, 127, 23], "900 K": [-45, 345, 170, 37]}, "seebeck_coefficient_by_axis_microvolt_per_K": {"a": {"300 K": [466, 273, 107, 31], "600 K": [561, 364, 179, 62], "900 K": [573, 421, 231, 89]}, "c": {"300 K": [466, 273, 107, 31], "600 K": [560, 363, 178, 62], "900 K": [573, 419, 229, 89]}}, "conductivity_over_relaxation_time_1e18_per_ohm_m_s": {"300 K": [0.051, 0.51, 5.0, 39], "600 K": [0.049, 0.49, 4.8, 39], "900 K": [0.049, 0.47, 4.5, 38]}, "conductivity_over_relaxation_time_by_axis_1e18_per_ohm_m_s": {"a": {"300 K": [0.052, 0.52, 5.1, 41], "600 K": [0.05, 0.5, 4.9, 40], "900 K": [0.049, 0.47, 4.6, 39]}, "c": {"300 K": [0.05, 0.5, 4.9, 37], "600 K": [0.048, 0.48, 4.6, 37], "900 K": [0.047, 0.45, 4.4, 36]}}, "undoped_seebeck_coefficient_microvolt_per_K": {"600 K": -505, "900 K": -328}, "undoped_seebeck_coefficient_with_scattering_by_density_of_states_microvolt_per_K": {"600 K": -708, "900 K": -468}, "undoped_seebeck_coefficient_by_axis_microvolt_per_K": {"a": {"600 K": -509, "900 K": -331}, "c": {"600 K": -496, "900 K": -322}}, "undoped_conductivity_over_relaxation_time_1e18_per_ohm_m_s": {"600 K": 0.00082, "900 K": 0.023}, "undoped_conductivity_over_relaxation_time_by_axis_1e18_per_ohm_m_s": {"a": {"600 K": 0.00085, "900 K": 0.024}, "c": {"600 K": 0.00078, "900 K": 0.022}}, "undoped_carriers_of_each_sign_per_cm3": {"600 K": 2500000000000000.0, "900 K": 7.9e+16}, "fermi_level_below_the_valence_band_top_eV": {"300 K": [-0.07, 0.0, 0.1, 0.38], "600 K": [-0.2, -0.08, 0.07, 0.37], "900 K": [-0.35, -0.17, 0.03, 0.35]}, "conductivity_mass_in_electron_masses": {"300 K": [0.55, 0.55, 0.56, 0.72], "600 K": [0.57, 0.57, 0.59, 0.72], "900 K": [0.6, 0.61, 0.62, 0.74]}, "seebeck_mass_in_electron_masses": {"300 K": [0.81, 0.82, 0.84, 1.0], "600 K": [0.84, 0.84, 0.86, 1.0], "900 K": [0.88, 0.88, 0.89, 1.0]}, "highest_power_factor_over_relaxation_time_1e10_W_per_m_K2_s": {"300 K": 5.9, "600 K": 16, "900 K": 31}, "doping_at_that_power_factor_per_cm3": {"300 K": 7e+19, "600 K": 2e+20, "900 K": 6e+20}, "seebeck_coefficient_at_that_power_factor_microvolt_per_K": {"300 K": 130, "600 K": 132, "900 K": 114}, "gap_of_these_bands_eV": 0.85}, "structure": {"cell": {"a": 6.513, "c": 12.954}, "sites": [["Mg", "2a", 0, 0, 0], ["Hg", "4d", 0, 0.5, 0.25], ["Cd", "2b", 0, 0, 0.5], ["Te", "8i", 0.2475, 0.2475, 0.1231]], "relaxed_in": "r²SCAN+rVV10", "starting_structure": "a calculated one from the Alexandria database"}, "ground_state": {"method": "r²SCAN+rVV10", "program": "dft", "energy_above_hull_meV_per_atom": 11, "magnetic_order": "none"}, "notes_on_the_results": {"notes": ["The bands are r²SCAN's, corrected by a fit to HSE06's own levels at 35 k-points. Near the edges the fit misses a point that is left out of it by about 2 meV, on average.", "The bands have a gap of 0.85 eV, against a gap of 0.51 eV in r²SCAN with spin–orbit coupling.", "Within 0.3 eV of their top, the valence bands have maxima at Γ (one valley) and at Γ (one valley, 0.02 eV lower).", "The undoped crystal's own electrons and holes change the coefficient by 10 μV/K or more up to 10¹⁸ per cm³ at 900 K, and the second set's often at heavier doping and lower temperature too. Those values hang on the gap, and on giving electrons and holes the same relaxation time.", "The undoped values hang on the gap, and the coefficient above all on the assumption that electrons and holes have the same relaxation time. At 600 and 900 K they hold only for a perfect crystal, since a real one's defects can outnumber so few carriers. At 300 K the gap is too wide for the sums to give them."]}, "run_times": {"this_property": ["r²SCAN single point, 2 runs (8 atoms): 9 s (32 k-points) and 15 s (147 k-points) on 4 vCPUs (AMD EPYC).", "r²SCAN single point with band energies, 2 runs (8 atoms, 75 k-points): 11 s (bands at 3 k-points) and 27 s (bands at 61 k-points) on 4 vCPUs (AMD EPYC).", "r²SCAN+SOC single point with band energies, 5 runs (8 atoms, 75 k-points): from 16 s (bands at 5 k-points) to 50 s (bands at 70 k-points) on 16 vCPUs (AMD EPYC), summing to 2.3 min.", "Gaussian-process model of a hybrid's correction to the bands, 3 runs: 1 to 2 s each on 4 vCPUs (AMD EPYC), summing to 5 s.", "HSE06+SOC single point with band energies, 2 runs (8 atoms, 16 k-points, light settings): 5.0 min (bands at 12 k-points) and 5.8 min (bands at 18 k-points) on 16 vCPUs (AMD EPYC).", "BoltzTraP2, band interpolation and Boltzmann transport (8 atoms, 8 bands, 121 irreducible k-points): 8 s on 4 vCPUs (AMD EPYC).", "BoltzTraP2, band interpolation and search for valleys (8 atoms, 8 bands, 121 irreducible k-points): 8 s on 4 vCPUs (AMD EPYC).", "Together these used 3.6 vCPU-hours."]}}